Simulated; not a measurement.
{"step": "chd* → cyclo[CH2CHCHCHCHCH]* + H*", "abbreviations": {"chd": "1,3-cyclohexadiene, C6H8"}, "face": "tetragonal MoSi₂(112)", "about": "Part of a network of reactions for the thermal atomic layer deposition of MoSi2 on itself. The slab was cut from the crystal at rev-vdW-DF2's lattice (a = 3.215, c = 7.867 Å), and is 8.3 Å thick, with its lowest 57% of atoms held and Si outermost. In rev-vdW-DF2 it had the lowest surface energy of 19 endings of 9 low-index faces that aren't polar, each in its smallest cell, at chemical potentials midway between those of the film's equilibria with its two neighbouring solids. In rev-vdW-DF2's tests of this slab with Cl, CO and an adatom, a finer k-mesh than the energies' moved an energy of adsorption by up to 0.02 eV (1.8%), a wider cell (where the site was the same) by 0.03 eV (2.3%), and more held layers by 0.09 eV (7.4%), where the percentages are of those energies' mean size. Its outer atoms shift off their symmetric places, in patterns that lie within 0.02 eV a cell of one another. The film is taken to be this form of the crystal, though it may grow in another, or be amorphous.", "method": "Plane-wave PAW DFT in our DFT code. rev-vdW-DF2 made the structures and vibrations, from starts that learned potentials proposed, and r²SCAN+rVV10, optB88-vdW and RPBE are single points on those structures. optB88-vdW is close kin to rev-vdW-DF2, so their agreement shows little, and RPBE has no dispersion, so it binds large fragments too weakly. A star marks what is adsorbed. Each fragment is alone in its cell on a clean face, where a film that grows is crowded and rough. Energies are electronic, with no zero-point energy unless they say so. The slab is Mo24Si60, with its lowest 48 atoms held, in a cell of 1.24 nm² by 25 Å, with a dipole correction. Its k-mesh is 2×2 shifted for structures and 3×3 for energies, which are extrapolated from a Gaussian smearing of 0.2 eV. Each energy had a search for lower electronic states. rev-vdW-DF2's also tested for a magnet, and the other methods have spin only where it found one. Wavenumbers are with the slab held still, so by the reduced mass the stretch of a bond to one of its atoms is too low, by up to about half where that atom is much the lighter. Reactants and products are each at their lowest found, and apart, from runs that aren't among those timed here. Free molecules and solids were relaxed in rev-vdW-DF2 too, in cells and meshes of their own, and each method has one cutoff for them and the slab. Atoms count as bonded within 1.22 times the sum of their covalent radii plus 0.1 Å, and hollows of different stacking aren't told apart.", "search": "The learned potential PET-MAD began 18 scans and 40 guesses with the bonds half made, and refined the lowest, which it also tried at 24 other places. Another learned potential climbed from 32 copies of the lowest tops. DFT tried 4 of the lowest paths, and a lower one may exist. Moves between sites and conformers are taken to be faster than the step. One calculator jumped between all these structures, which is the likely cause of any warning on its trajectory's energy.", "known_errors": ["Against 15 barriers of small molecules on Ru, Rh, Ir and NiAl, derived from measurements (three are those of functionals that match molecular beams, one of them RPBE), the mean absolute error was 0.41 eV (46% of the mean size) in rev-vdW-DF2, 0.50 (55%) in r²SCAN+rVV10, 0.35 (39%) in optB88-vdW and 0.16 (18%) in RPBE. On average rev-vdW-DF2 put the 7 from the gas 0.56 eV (77%) too low, the 5 splittings on the surface 0.29 eV (31%) too low and the 3 recombinations 0.28 eV (22%) too high. In rev-vdW-DF2, 29 differences between them of over 0.2 eV (0.87 on average) were 58% off, and 86% had the right sign. So rev-vdW-DF2 missed our pass mark (0.2 eV and 25%, with differences under 50% off and 85% right in sign). RPBE met it. Trends between faces are barely tested. No measured case had a halogen, a precursor or a large ligand, or was on Mo or a silicide.", "A random 162 steps were searched again on PET-MAD alone, about three times as hard and from another seed. In rev-vdW-DF2 its top was over 0.1 eV lower (about 14% of a typical barrier) in 24, and that much higher in 11. Only 10 of the lower ones were converged saddles that lead to the products, and those were at most 0.5 eV lower.", "As a test of the program alone, VASP made r²SCAN+rVV10 single points on the same structures for 1099 steps of smaller fragments without spin. Its barriers differed from our DFT code's by a mean 0.004 eV (0.6% of their mean size), and by at most 0.03."], "outcome": "The top is a saddle that was converged on DFT's forces, with a negative curvature along its mode. DFT relaxations from its two sides gave the structures before and after it. Those could stop at 0.05 eV/Å, so either may be a shelf and no true minimum.", "top_above_the_reactants_eV": {"rev-vdW-DF2": 1.44, "r²SCAN+rVV10": 1.53, "optB88-vdW": 1.41, "RPBE": 1.35, "range": "0.18 eV, 13% of their mean size (0.12 eV without RPBE)"}, "top_above_the_free_molecule_eV": {"rev-vdW-DF2": -0.56, "r²SCAN+rVV10": -0.61, "optB88-vdW": -0.6, "RPBE": 0.49, "range": "1.10 eV, 195% of their mean size (0.05 eV without RPBE)", "signs": "differ, but only by RPBE's"}, "reaction_energy_eV": {"rev-vdW-DF2": 0.1, "r²SCAN+rVV10": 0.08, "optB88-vdW": 0.08, "RPBE": 0.16, "range": "0.08 eV, 76% of their mean size (0.02 eV without RPBE)", "signs": "agree"}, "rates": {"about": "By transition-state theory, at kT/h over the highest in free energy of the top and the two sides, with no tunnelling, diffusion or count of equivalent paths. Where two fragments meet, a constant is per site, and is to be multiplied by both coverages. The adsorbate's atoms vibrate harmonically on a rigid slab, with imaginary modes and those under 50 cm⁻¹ raised to that, which understates the entropy of what is loosely bound.", "°C": [200, 300, 400], "forward": {"rev-vdW-DF2_zero_point_change_to_the_top_eV": -0.2, "rev-vdW-DF2_prefactor_over_the_top_at_300_°C_per_s": "4.1e+13", "log10_rate_constant_per_s": {"rev-vdW-DF2": [0.3, 2.7, 4.4], "r²SCAN+rVV10": [-0.7, 1.9, 3.7], "optB88-vdW": [0.5, 2.9, 4.6], "RPBE": [1.2, 3.5, 5.1], "range": [1.9, 1.6, 1.4], "range_without_RPBE": [1.2, 1.0, 0.9]}}, "backward": {"rev-vdW-DF2_zero_point_change_to_the_top_eV": -0.07, "rev-vdW-DF2_prefactor_over_the_top_at_300_°C_per_s": "1.1e+14", "log10_rate_constant_per_s": {"rev-vdW-DF2": [0.4, 2.9, 4.6], "r²SCAN+rVV10": [-0.7, 2.0, 3.8], "optB88-vdW": [0.5, 3.0, 4.7], "RPBE": [2.1, 4.2, 5.8], "range": [2.8, 2.2, 2.0], "range_without_RPBE": [1.2, 1.0, 0.9]}}, "from_the_gas": {"about": "Of an ideal gas that is trapped at every collision, and then either leaves or takes this step, on 15 sites a nm².", "collisions_per_site_and_s_at_10_Pa": [9000.0, 8200.0, 7600.0], "log10_chance_per_collision": {"rev-vdW-DF2": [0.0, 0.0, -0.1], "r²SCAN+rVV10": [0.0, 0.0, -0.1], "optB88-vdW": [0.0, 0.0, -0.1], "RPBE": [-8.8, -8.0, -7.4], "range": [8.8, 8.0, 7.3], "range_without_RPBE": [0.0, 0.0, 0.0]}}}, "in_rev-vdW-DF2": {"apart": {"chd*": "C to 1 Si (×2)", "cyclo[CH2CHCHCHCHCH]*": "C to 1 Si (×3)", "H*": "H to 1 Si"}, "along_the_path": {"before": {"eV_against_the_top_on_the_structures_mesh": -0.4, "parting_C10–H11_Å": 1.11, "bonded": "C to 1 Si"}, "top": {"eV_against_the_top_on_the_structures_mesh": 0.0, "parting_C10–H11_Å": 1.5, "bonded": "C to 1 Si; H to 1 Si"}, "after": {"eV_against_the_top_on_the_structures_mesh": -0.73, "parting_C10–H11_Å": 3.42, "bonded": "C to 1 Si; H to 1 Si"}}, "at_the_top": {"bonds_to_the_slab_Å": {"C5–Si(s)": [1.99], "H11–Si(s)": [1.69]}, "own_bonds_Å": {"C1–C3": 1.37, "C3–C5": 1.47, "C5–C7": 1.56, "C7–C10": 1.52, "C1–C13": 1.42, "C10–C13": 1.4}, "bader_charge_e": -0.76, "bader_charges_e": {"C1": -0.02, "C3": -0.05, "C5": -0.52, "C7": 0.04, "C10": -0.04, "C13": -0.04}, "work_function_eV": {"clean": 4.58, "with_it": 4.18}, "largest_move_of_a_slab_atom_Å": 0.17, "wavenumbers_cm-1": "1007i 60 78 127 132 201 236 350 480 521 555 565 679 739 800 834 872 911 923 929 946 983 1043 1076 1135 1147 1197 1244 1306 1322 1352 1401 1405 1488 1538 2883 2904 2939 3010 3057 3065 3079", "structure_Å": "C1 0.00 0.00 2.64; H2 -0.87 0.65 2.78; C3 -0.19 -1.34 2.42; H4 -1.20 -1.76 2.43; C5 0.94 -2.23 2.11; H6 0.75 -3.25 2.48; C7 2.32 -1.72 2.60; H8 2.52 -2.18 3.59; H9 3.12 -2.11 1.94; C10 2.46 -0.22 2.77; H11 3.31 0.32 1.66; H12 3.27 0.10 3.44; C13 1.30 0.56 2.79; H14 1.38 1.62 3.05; Si(s) 0.86 -2.48 0.14; Si(s) 3.94 0.68 0.14"}}, "notes": ["No barrier was sought between the gas and its adsorbed state."], "run_times": ["a search for a fragment's poses with the learned potential PET-MAD (98 atoms): 780 s on 16 vCPUs (AMD EPYC).", "a search for a step's saddles with the learned potential PET-MAD (98 atoms): 1,277 s on 16 vCPUs (Intel Xeon).", "rev-vdW-DF2 search for a saddle and its ends in our DFT code, with the learned potential PET-MAD choosing the steps, 2 runs (98 atoms): 445 to 770 s each on 16 vCPUs (AMD EPYC).", "rev-vdW-DF2 relaxation of a slab in our DFT code (84 atoms): 23 s on 16 vCPUs (AMD EPYC).", "rev-vdW-DF2 single point on a slab in our DFT code, with a search for lower electronic states, 3 runs (84 to 98 atoms): 16 to 222 s each on 16 vCPUs (AMD EPYC).", "r²SCAN+rVV10 single point on a slab in our DFT code, with a search for lower electronic states, 2 runs (84 to 98 atoms): 92 to 109 s each on 16 vCPUs (AMD EPYC).", "optB88-vdW single point on a slab in our DFT code, with a search for lower electronic states, 2 runs (84 to 98 atoms): 29 to 45 s each on 16 vCPUs (AMD EPYC).", "RPBE single point on a slab in our DFT code, with a search for lower electronic states, 2 runs (84 to 98 atoms): 41 to 63 s each on 16 vCPUs (AMD EPYC).", "searches for saddles and their ends with a learned potential, and not DFT (98 atoms): 28 s on one shared H100.", "rev-vdW-DF2 force constants of an adsorbate by finite differences in our DFT code, 3 runs (98 atoms): 397 to 494 s each on 16 vCPUs (AMD EPYC)."]}